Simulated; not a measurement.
{"formula": "C10H10Cl4N4Zn", "space_group": "C2/c", "property": "refractive index and optical absorption", "method": {"name": "r²SCAN+rVV10 by independent particles, moved to HSE06's gap, without excitons, local fields, phonons or spin–orbit coupling", "program": "dft", "known_error": "In our tests on three crystals of molecules or rare-gas atoms the refractive index was 6 to 9% too high, partly because their relaxed cells are denser than the measured ones."}, "notes": ["Local fields, which are strong in a molecule or a molecular ion, would lower the index most along its bonds, and can halve the birefringence.", "The onsets rest on HSE06's gap, which is too narrow in such crystals, and leave out excitons, which lower a real edge and so take back much of that error, or reverse it. In our two tests, that gap lay 0.3 and 0.4 eV above the measured edge of absorption.", "Coordinates of k are in the reciprocal axes of the conventional cell.", "The remaining notes are on the crystal's structure and ground state.", "In a crystal of molecules, the gap in r²SCAN+rVV10 was typically 35 to 45% narrower than by G₀W₀ in our tests."], "structure": {"cell": {"a": 10.183, "b": 9.779, "c": 14.569, "beta": 107.35}, "sites": [["Zn", "4e", 0, 0.1771, 0.25], ["C", "8f", 0.088, 0.0312, 0.9046], ["C", "8f", 0.1651, 0.0916, 0.9883], ["C", "8f", 0.1614, 0.4228, 0.5081], ["C", "8f", 0.2052, 0.465, 0.9641], ["C", "8f", 0.2472, 0.3713, 0.592], ["N", "8f", 0.1267, 0.0778, 0.3634], ["N", "8f", 0.1252, 0.4127, 0.8805], ["H", "8f", 0.0421, 0.4672, 0.8433], ["H", "8f", 0.0622, 0.3757, 0.4748], ["H", "8f", 0.1258, 0.178, 0.0185], ["H", "8f", 0.1668, 0.3453, 0.8443], ["H", "8f", 0.2177, 0.2841, 0.6269], ["Cl", "8f", 0.0729, 0.0941, 0.6559], ["Cl", "8f", 0.1382, 0.3116, 0.1915]], "relaxed_in": "r²SCAN+rVV10", "starting_structure": "a measured one from the Crystallography Open Database"}, "values": {"refractive_index_at_long_wavelengths": 1.79, "electronic_permittivity": 3.19, "refractive_index_at_589_nm": 1.83, "refractive_index_at_589_nm_by_polarisation": {"at 35° from c": 1.69, "along b": 1.77, "at 52° from a": 2.02}, "birefringence_at_long_wavelengths": 0.296, "birefringence_at_589_nm": 0.336, "abbe_number": 24, "onset_of_direct_absorption_at_1_per_μm_eV": 4.81, "onset_above_band_gap_eV": 0.12, "onset_of_direct_absorption_at_10_per_μm_eV": 4.99, "direct_absorption_at_589_nm_per_μm": 0, "efficiency_of_an_ideal_solar_cell_0.5_μm_thick_by_direct_absorption_percent": 0.0}, "ground_state": {"method": "r²SCAN+rVV10", "program": "dft", "energy_above_hull_meV_per_atom": 226, "magnetic_order": "none"}, "notes_on_the_results": {"notes": ["Every transition is moved up by 0.87 eV, which makes the least direct gap 4.69 eV, as in HSE06. That is also its band gap.", "The transition across r²SCAN+rVV10's least direct gap, at the zone-boundary point k = (0.5, 0.5, 0), is forbidden or nearly so: its Kane energy 2|p|²/m is under 0.01 eV. The first transition at that point whose mean Kane energy is 1 eV or more lies 0.53 eV higher.", "Some polarisation reaches 1 per μm at 4.77 eV, and at 4.87 eV all of them do, a spread of 0.10 eV. The first polarisation lies along b and the last at 18° from c, 90° apart.", "Up to 12 eV, the mean ε₂, smoothed by 0.1 eV, has peaks of 5.8 at 5.3 eV and 2.1 at 7.8 eV.", "The remaining notes are on the crystal's structure and ground state.", "Its volume ends 5% smaller than in the measured structure from which it began. The calculation leaves out thermal and zero-point expansion."]}, "run_times": {"this_property": ["HSE06 single point with band energies (58 atoms, 9 k-points, bands at 5 k-points): 52 s on 16 vCPUs (Intel Xeon).", "r²SCAN+rVV10 single point with independent-particle optics (58 atoms, 24 k-points, 12-point k-mesh for the optics, 266 bands, k·p interpolation between the k-points): 59 s on 16 vCPUs (Intel Xeon).", "r²SCAN+rVV10 single point with independent-particle optics (58 atoms, 24 k-points, 1 k-point for the optics, 93 empty bands): 37 s on 16 vCPUs (Intel Xeon).", "Together these used 39 vCPU-minutes."]}}